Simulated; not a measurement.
{"formula": "C3H8Cl5N2NaO2Os", "space_group": "P-1", "property": "refractive index and optical absorption", "method": {"name": "r²SCAN+rVV10 by independent particles, moved to HSE06's gap, without excitons, local fields, phonons or spin–orbit coupling", "program": "dft", "known_error": "We have no test on magnets, and in our tests on 54 other crystals with direct gaps over 1.2 eV, it missed the refractive index measured below the gap by 3% on average."}, "notes": ["Spin–orbit coupling, which is left out, may change the gap and this spectrum.", "The onsets share the error of HSE06's gap. In our one test on a magnet of a 4d or 5d metal HSE06's gap was about 2 eV wider than the measured one, and in 44 magnetic insulators of 3d metals it missed by 0.7 eV on average.", "The remaining notes are on the crystal's structure and ground state.", "Without a U, the gap in r²SCAN+rVV10 of a compound with moments on an open d shell can be several times too narrow.", "The magnetic orders were compared without spin–orbit coupling, which is strong on Os, and can change which is lowest.", "r²SCAN+rVV10 can choose the wrong magnetic order, or give one to a crystal that really has none."], "caution": "Some of these results are doubtful; see the notes after them.", "values": {"refractive_index_at_long_wavelengths": 1.87, "electronic_permittivity": 3.48, "refractive_index_at_589_nm": 1.97, "refractive_index_at_589_nm_by_polarisation": {"at 40° from b": 1.9, "at 29° from c": 2.0, "at 22° from a": 2.01}, "birefringence_at_long_wavelengths": 0.088, "birefringence_at_589_nm": 0.113, "abbe_number": null, "onset_of_direct_absorption_at_1_per_μm_eV": 2.38, "onset_above_band_gap_eV": 0.62, "onset_of_direct_absorption_at_10_per_μm_eV": 2.66, "direct_absorption_at_589_nm_per_μm": 0, "efficiency_of_an_ideal_solar_cell_0.5_μm_thick_by_direct_absorption_percent": 9.8}, "structure": {"cell": {"a": 6.468, "b": 6.711, "c": 13.463, "alpha": 95.71, "beta": 91.5, "gamma": 95.03}, "sites": [["Na", "2i", 0.248, 0.4515, 0.0217], ["Os", "2i", 0.2586, 0.1953, 0.2649], ["C", "2i", 0.059, 0.2461, 0.5622], ["C", "2i", 0.1211, 0.7299, 0.4922], ["C", "2i", 0.2088, 0.2186, 0.4916], ["O", "2i", 0.0826, 0.7386, 0.9973], ["O", "2i", 0.4584, 0.3516, 0.8912], ["N", "2i", 0.0762, 0.7459, 0.5887], ["N", "2i", 0.1256, 0.2246, 0.3993], ["H", "2i", 0.0764, 0.248, 0.642], ["H", "2i", 0.0988, 0.8419, 0.0536], ["H", "2i", 0.1171, 0.8066, 0.9389], ["H", "2i", 0.1709, 0.7285, 0.6482], ["H", "2i", 0.274, 0.6998, 0.4682], ["H", "2i", 0.3697, 0.1928, 0.5009], ["H", "2i", 0.4489, 0.3974, 0.8252], ["H", "2i", 0.4768, 0.2095, 0.8786], ["Cl", "2i", 0.0272, 0.0225, 0.7985], ["Cl", "2i", 0.0863, 0.4639, 0.2167], ["Cl", "2i", 0.4195, 0.1438, 0.1088], ["Cl", "2i", 0.4344, 0.9375, 0.3171], ["Cl", "2i", 0.4677, 0.5673, 0.6751]], "relaxed_in": "r²SCAN+rVV10", "starting_structure": "a measured one from the Crystallography Open Database"}, "ground_state": {"method": "r²SCAN+rVV10", "program": "dft", "energy_above_hull_meV_per_atom": 174, "magnetic_order": "antiferromagnetic"}, "notes_on_the_results": {"notes": ["Every transition is moved up by 1.12 eV, which makes the least direct gap 1.76 eV, as in HSE06. That is also its band gap.", "The transition across r²SCAN+rVV10's least direct gap is forbidden or nearly so: its Kane energy 2|p|²/m is under 0.01 eV. The first transition at that point whose mean Kane energy is 1 eV or more lies 2.36 eV higher.", "Direct absorption that is under 1 per μm, but can still matter in a thick piece, begins at the least direct gap of 1.76 eV.", "Some polarisation reaches 1 per μm at 2.28 eV, and at 2.64 eV all of them do, a spread of 0.37 eV. The first polarisation lies at 46° from c and the last at 45° from b, 43° apart. In between, the strongest absorption falls back to 0.47 per μm, at 2.51 eV.", "Up to 9 eV, the mean ε₂, smoothed by 0.1 eV, has 5 peaks, of which the lowest in energy and the most prominent are 1.1 at 2.7 eV, 2.8 at 4.0 eV, 2.8 at 6.7 eV and 3.4 at 7.9 eV.", "The mean index rises by 0.2239 from 656 to 486 nm, for an Abbe number of 4.3, which doesn't count, since the crystal absorbs at or near those wavelengths.", "Sunlight (AM1.5G) offers 20.9 mA/cm² above the band gap of 1.76 eV, of which a film 500 nm thick on a mirror, with no reflection at its front, absorbs 7.4. With only the radiative loss of a perfect absorber with that gap, a film's efficiency would be 9.8%. That is as uncertain as the absorption near the edge.", "The shift exceeds the gap that it corrects, so the strength of the absorption near the edge is uncertain. Where that absorption is strong, the index is uncertain too, even at long wavelengths. In a magnet one shift for all transitions is crude, and those within an ion's own shell, which colour many such crystals, are missing. Local fields would lower the index and the absorption most for light polarised perpendicular to its chains. If p, d or f levels of Os form a band edge, spin–orbit coupling mixes them, which can brighten a weak or forbidden transition, though not one that parity forbids, and can shrink the spread between polarisations."]}, "run_times": {"this_property": ["HSE06 single point with band energies (88 atoms, 4 k-points, bands at 9 k-points, spin-polarised): 4.4 min on 32 vCPUs (AMD EPYC).", "r²SCAN+rVV10 single point with independent-particle optics, 2 runs (88 atoms, 36 k-points, spin-polarised): 5.8 min (1 k-point for the optics, 130 empty bands) and 1.8 h (271 empty bands, k·p interpolation between the k-points) on 16 vCPUs (AMD EPYC).", "Together these used 33 vCPU-hours."]}}